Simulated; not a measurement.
{"formula": "PbSc2Se4", "space_group": "Pnma", "property": "relaxed structure and formation energy", "method": {"name": "r²SCAN+rVV10", "program": "dft"}, "notes": ["A learned potential took the relaxation's first steps, and DFT finished it. No distortion of lower symmetry was looked for, except any that an order of spins or orbitals brings, so the crystal may be unstable against one.", "The values with spin–orbit coupling rest on a further run, with no atom moved. All the others leave it out. In our tests on four compounds of Pb, formation energies lay 0.12 eV per atom below measured enthalpies on average without the coupling, and 0.03 below with it.", "The hull is built from a list of measured and predicted phases of these elements, in the same method. Most of those were relaxed by a learned potential and then loosely by DFT, which in a few left the potential's cell as it was.", "In our tests the cohesive energies of 22 transition metals missed by 0.4 eV per atom on average, and a compound carries its elements' errors in proportion.", "Without spin–orbit coupling, which lowers free atoms of Tl, Pb, Bi and Po, the cohesive energy is too high.", "A label such as Sc1 counts that element's sites, in the structure's order.", "The formation energy is relative to fcc Pb, hcp Sc (ferromagnetic in r²SCAN+rVV10, unlike the real metal; the moments lower that metal by about 40 meV per Sc atom) and trigonal Se.", "Our list of phases has no other structure of this formula, so none was compared.", "Without spin–orbit coupling, the gap in r²SCAN+rVV10 of a compound of Pb, Bi or Po can be far wider than the real one, as it is in PbTe and Bi₂Te₃.", "With spin–orbit coupling a gap in r²SCAN+rVV10 is usually too narrow, so it needn't be nearer the real one than the gap without."], "caution": "Some of these results are doubtful; see the notes after them.", "structure": {"cell": {"a": 12.262, "b": 3.907, "c": 14.242}, "sites": [["Pb", "4c", 0.2458, 0.25, 0.1767], ["Sc", "4c", 0.0543, 0.25, 0.388], ["Sc", "4c", 0.0838, 0.25, 0.9072], ["Se", "4c", 0.0914, 0.25, 0.5721], ["Se", "4c", 0.2979, 0.25, 0.843], ["Se", "4c", 0.3766, 0.25, 0.5329], ["Se", "4c", 0.4642, 0.25, 0.2846]], "relaxed_in": "r²SCAN+rVV10", "before_relaxation": {"source": "a calculated one from the Materials Project", "space_group": "Pnma", "cell": {"a": 12.354, "b": 3.943, "c": 14.403}, "sites": [["Pb", "4c", 0.2401, 0.25, 0.1766], ["Sc", "4c", 0.0527, 0.25, 0.3887], ["Sc", "4c", 0.0829, 0.25, 0.9061], ["Se", "4c", 0.0916, 0.25, 0.5722], ["Se", "4c", 0.298, 0.25, 0.8435], ["Se", "4c", 0.3767, 0.25, 0.5313], ["Se", "4c", 0.4663, 0.25, 0.2849]]}}, "values": {"formation_energy_eV_per_atom": -1.597, "energy_above_hull_meV_per_atom": 5, "cohesive_energy_eV_per_atom": 4.79, "band_gap_eV": 1.51, "gap_is_direct": false, "least_direct_gap_eV": 1.65, "density_g_per_cm3": 5.97, "volume_Å3_per_atom": 24.37, "magnetic_order": "none", "formation_energy_with_spin_orbit_eV_per_atom": -1.561, "band_gap_with_spin_orbit_eV": 1.32, "least_direct_gap_with_spin_orbit_eV": 1.59, "dimensions_of_bonding": 3, "is_polar": false, "nearest_neighbours_Å": {"Sc–Se": 2.66, "Pb–Se": 3.09}, "neighbours": {"Pb": "8 Se at 3.09 to 3.50 Å", "Sc1 and Sc2": "6 Se at 2.66 to 2.78 Å [ScSe₆ octahedron, angles 85 to 97°]", "Se1 and Se3": "3 Sc at 2.66 to 2.71 Å and 2 Pb at 3.17 to 3.20 Å", "Se2": "3 Sc (2 at 2.74 and 1 at 2.78 Å) and 2 Pb at 3.12 Å", "Se4": "3 Sc at 2.69 Å and 2 Pb at 3.09 and 3.50 Å"}, "shortest_distances_of_other_pairs_Å": {"Pb–Sc": 3.82, "Sc–Sc": 3.88, "Pb–Pb": 3.91}, "lowest_mixture_of_other_formulas": [{"formula": "Sc2Se3", "space_group": "Fddd", "share_of_atoms": 0.714, "formation_energy_eV_per_atom": -1.976, "structure_is_from": "the Materials Project"}, {"formula": "PbSe", "space_group": "Fm-3m", "share_of_atoms": 0.286, "formation_energy_eV_per_atom": -0.669, "structure_is_from": "the Materials Project"}], "energy_above_that_mixture_meV_per_atom": 5}, "measured": ["Measured on Sc2PbSe4 (orthorhombic): density 5.9808 g/cm³ (calculated from X-ray cell)."], "notes_on_the_results": {"notes": ["Through its 8 Se, Pb shares faces with 2 Pb and 2 Sc, edges with 5 Sc, and corners with 2 Pb and 8 Sc. Through its 6 Se, Sc1 shares faces with 2 Pb, edges with 4 Sc, and corners with 6 Pb and 4 Sc (Sc–Se–Sc 123 to 133°). Through its 6 Se, Sc2 shares edges with 5 Pb and 4 Sc, and corners with 2 Pb and 4 Sc (Sc–Se–Sc 123 to 133°).", "The relaxed crystal is itself among the listed phases, one from the Materials Project, and the Materials Project or the COD lists a sample in its space group.", "No moments survive from a start with parallel spins.", "The band gap is indirect, from Γ to the zone-boundary point k = (0, 0.5, 0). The least direct gap lies at Γ. Here k is in the reciprocal axes of the conventional cell.", "Its band edges weren't searched for again with spin–orbit coupling, so its gap with that may be too wide."], "on_the_method": {"known_error": "On compounds with a large volume per atom in our tests, it missed measured formation enthalpies by 0.06 eV per atom and volumes by 1.7% on average. Its competing phases and elements may have used any of our builds. Put on one zero, their energies agreed within 0.13 meV per atom in nine of ten, but about one magnetic run in fifty ended in another state."}}, "run_times": {"relaxation_and_ground_state": ["r²SCAN+rVV10 single point, 2 runs (28 atoms): 15 s (12 k-points, spin-polarised) and 15 s (56 k-points) on 16 vCPUs (AMD EPYC).", "r²SCAN+rVV10 single point (28 atoms, 12 k-points): 25 s on 4 vCPUs (AMD EPYC).", "r²SCAN+rVV10 relaxation (28 atoms, 12 k-points, 8 steps): 22 s on 16 vCPUs (AMD EPYC).", "r²SCAN+rVV10 single point with band energies, 2 runs (28 atoms, 12 k-points): 13 s (bands at 10 k-points) and 32 s (bands at 65 k-points) on 16 vCPUs (AMD EPYC).", "r²SCAN+rVV10+SOC single point with band energies (28 atoms, 12 k-points, bands at 12 k-points): 47 s on 16 vCPUs (AMD EPYC).", "Together these used 40 vCPU-minutes."]}}